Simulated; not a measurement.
{"formula": "K3Sc2InTe6", "space_group": "C2/m", "property": "electric field gradients and quadrupole couplings", "method": {"name": "r²SCAN+rVV10", "program": "dft", "known_error": "In our tests on 74 crystals, 83 quadrupole couplings of various elements lay typically 10% from the measured ones, and within 25% four times in five, though small ones can be far off."}, "notes": ["The gradients are for atoms at rest. Vzz is the tensor's principal value of largest size. A coupling is the size of eQVzz/h, for the isotope's tabulated quadrupole moment Q (Stone, IAEA, INDC(NDS)-0833, 2021). A site's number counts its element's sites in the structure's order.", "Spin–orbit coupling is left out, which can move the gradients at and beside In and Te. In our tests it moved some heavy elements' by next to nothing, and Bi's in Bi₂Se₃ by over half.", "The remaining notes are on the crystal's structure and ground state.", "Without spin–orbit coupling, a narrow gap in r²SCAN+rVV10 of a compound of Sb, Te, Hg or Tl can be too wide as well as too narrow.", "With spin–orbit coupling a gap in r²SCAN+rVV10 is usually too narrow, so it needn't be nearer the real one than the gap without."], "values": {"sites": {"K1": {"Vzz_1e21_V_per_m2": -1.18, "asymmetry": 0.17, "isotope": "39K", "quadrupole_coupling_size_MHz": 1.71, "highest_NQR_line_MHz": 0.861}, "K2": {"Vzz_1e21_V_per_m2": -1.17, "asymmetry": 0.08, "isotope": "39K", "quadrupole_coupling_size_MHz": 1.71, "highest_NQR_line_MHz": 0.857}, "Sc": {"Vzz_1e21_V_per_m2": -0.01, "asymmetry": 0.66, "isotope": "45Sc", "quadrupole_coupling_size_MHz": 0.052, "highest_NQR_line_MHz": 0.011}, "In": {"Vzz_1e21_V_per_m2": -0.75, "asymmetry": 0.12, "Vzz_axis": "at 55° to its shortest bond (to Te)", "isotope": "115In", "quadrupole_coupling_size_MHz": 14.0, "highest_NQR_line_MHz": 2.34}, "Te1": {"Vzz_1e21_V_per_m2": 13.6, "asymmetry": 0.21}, "Te2": {"Vzz_1e21_V_per_m2": 13.6, "asymmetry": 0.22}}}, "structure": {"cell": {"a": 7.473, "b": 12.942, "c": 8.46, "beta": 107.12}, "sites": [["K", "2a", 0, 0, 0], ["K", "4g", 0, 0.3345, 0], ["Sc", "4h", 0, 0.1668, 0.5], ["In", "2d", 0, 0.5, 0.5], ["Te", "4i", 0.2301, 0, 0.7006], ["Te", "8j", 0.2355, 0.3316, 0.7011]], "relaxed_in": "r²SCAN+rVV10", "starting_structure": "a calculated one from the Alexandria database"}, "ground_state": {"method": "r²SCAN+rVV10", "program": "dft", "energy_above_hull_meV_per_atom": 50, "magnetic_order": "none"}, "notes_on_the_results": {"notes": ["By Löwdin's projections, In's p orbital along the axis of Vzz holds 0.60 electrons, and the two across it 0.58 each on average. These counts move charge from anions to cations, so they compare only between sites with like neighbours, and to about 0.03 electron. In our tests an imbalance of under 0.2 electron followed the gradient poorly."]}, "run_times": {"this_property": ["r²SCAN+rVV10 single point with electric field gradients (12 atoms, 100 k-points): 11 s on 16 vCPUs (Intel Xeon).", "r²SCAN+rVV10 single point (12 atoms, 100 k-points): 13 s on 16 vCPUs (Intel Xeon).", "Together these used 6.4 vCPU-minutes."]}}